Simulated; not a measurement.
{"formula": "CrSi2", "space_group": "P6_222", "property": "Bader charges", "method": {"name": "r²SCAN, with Bader's analysis of the density", "program": "our DFT code", "known_error": "In our tests on over 100 crystals, our DFT code's and VASP's mean charges of an element differed by 0.01 e in the median, and by about 0.3 e at most, in perchlorates, where our DFT code's match a calculation with all the electrons."}, "notes": ["A Bader charge is not an oxidation state: in a salt it's usually smaller, and in an alloy it also counts how the atoms share the space.", "Our own script averages the atoms' charges, and gives any maximum of the density on a bond between two like atoms of a non-metal or metalloid to those atoms.", "The remaining notes are on the crystal's structure and ground state.", "A real form can lie above another if it is made at high pressure or temperature. DFT can also misrank two forms, as r²SCAN puts rutile above anatase, and hcp Co above bcc.", "r²SCAN puts the magnetic metals Cr, Fe and Co too low in energy beside many of their compounds, so one that has been made can seem unstable, most of all where that element is among its competing phases.", "In an intermetallic compound, boride, carbide or silicide of a transition metal, the gap in r²SCAN can be too wide as well as too narrow."], "caution": "The crystal's structure or ground state is in some doubt; see the notes after the results.", "values": {"mean_charges_e": {"Cr": 0.42, "Si": -0.21}, "mean_basin_volumes_Å3": {"Cr": 9.9, "Si": 12.4}}, "structure": {"cell": {"a": 4.365, "c": 6.314}, "sites": [["Cr", "3c", 0.5, 0, 0], ["Si", "6i", 0.1661, 0.3322, 0]], "relaxed_in": "r²SCAN", "starting_structure": "a measured one from the Crystallography Open Database"}, "ground_state": {"method": "r²SCAN", "program": "our DFT code", "energy_above_hull_meV_per_atom": 21, "magnetic_order": "none"}, "notes_on_the_results": {"notes": ["The remaining notes are on the crystal's structure and ground state.", "The crystal lies 21 meV per atom above another structure of this formula, one from the Materials Project in space group I4/mmm."]}, "run_times": {"this_property": ["Our DFT code, r²SCAN single point with Bader charges (9 atoms, 486 k-points): 24 s on 4 vCPUs (AMD EPYC)."]}}